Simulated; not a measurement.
{"material": "amorphous Sn₅₆Zn₃₂Si₁₂ oxide", "family": "amorphous oxide semiconductors", "design": {"base": "Sn", "second": "Zn", "second_percent": 32, "third": "Si", "third_percent": 12, "fourth": null, "fourth_percent": 0}, "nominal_atomic_percent": {"O": 62.69, "Si": 4.48, "Sn": 20.9, "Zn": 11.94}, "method": "One cell of this glass, which learned potentials quenched from the melt and DFT then relaxed. One cell's values scatter about the glass's. Springs kept the hot anions from pairing. So fast a quench leaves more disorder than a real glass has, and the composition may really crystallise or unmix. VASP then calculated the cells in r²SCAN+rVV10 at one k-point, without spin. A cell counts as relaxed if no force is over 0.15 eV/Å. A learned potential proposes how the ions follow a strain or a field, and directions in which it slides are pinned. That can leave one cell's modulus a fifth too high. The moduli are Voigt's averages, an upper bound. Neighbours are counted within 1.32 times the cation's usual distance to its three nearest anions, and their means are over the cations. The mean bond length averages each kind of bond's median. The formation energy is from the elements' crystals and molecules, whose runs had their own cutoff and k-meshes, with no correction. The electrons' responses are plain r²SCAN's. ε∞ is from our DFT code, by perturbation theory on a 3×3×3 mesh, with the cells as VASP had relaxed them. The ions' part of κ is VASP's, with Born charges from a finite field at one k-point. The spectrum is VASP's, of independent electrons on a 3×3×3 mesh, with the empty bands raised by HSE06's shift. Tauc's line is fitted where α is 30,000 to 200,000 per cm, and no gap is given where it ends well below the cells' lowest transitions. The index is at 633 nm, from our DFT code's ε∞, with that spectrum's dispersion.", "check_against_measurements": {"summary": "Against measurements on dense films and bulk glasses of oxides and oxynitrides, this method's mean error, and its root-mean-square error in a change, were: density 1% low and 5% (45 cases); Young's modulus 18% low and 21% (29 cases); index 1% high and 3% (34 cases); dielectric constant κ 3% low and 37% (76 cases); Tauc gap 13% low and 23% (31 cases, and 1 with no value). Over amorphous materials of all sorts, they were 1% high and 2% for 50 bond lengths, and 1% high and 13% for 53 coordination numbers. No formation energy or thermal conductivity was compared. Those cases had ε∞ from VASP's finite field at one k-point, so the index and κ with our DFT code's ε∞ haven't been compared with measurements.", "properties": {"density": {"bar": "met", "least_change_taken_as_resolved": "12%"}, "Young's modulus": {"bar": "missed, with an error in a change of 21% (23% among films), against a bar of 11% and 64% for predicting no change", "least_change_taken_as_resolved": "26%"}, "refractive index": {"bar": "missed, with an error in a change of 4.1% among films, against a bar of 3.5% and 19% for predicting no change", "least_change_taken_as_resolved": "7%"}, "dielectric constant κ": {"bar": "missed, with an error in a change of 37% (45% among films), against a bar of 15% and 90% for predicting no change", "least_change_taken_as_resolved": "57%"}, "mean bond length": {"bar": "missed, with an error in a change of 2.7% among films, against a bar of 2% and 22% for predicting no change", "least_change_taken_as_resolved": "4%"}, "mean coordination number": {"bar": "missed, with an error in a change of 13% (15% among films), against a bar of 10% and 69% for predicting no change", "least_change_taken_as_resolved": "17%"}}}, "atoms_in_the_cell": {"O": 64, "Si": 5, "Sn": 21, "Zn": 12}, "density_g_per_cm3": 5.746, "youngs_modulus_gpa": 102.245, "mean_coordination": 5.105, "mean_bond_length_angstrom": 2.004, "formation_energy_ev_per_atom": -1.855, "static_dielectric_constant": 13.636, "refractive_index": 2.018, "bulk_modulus_gpa": 96.388, "shear_modulus_gpa": 38.636, "electronic_dielectric_constant": 3.904, "hse06_gap_between_levels_at_gamma_ev": 2.605, "failures": [], "structure_from_the_learned_potential": {"cubic_cell_side_angstrom": 10.882, "positions_angstrom": {"O": [[5.538, 3.31, 6.104], [1.774, 0.171, 9.941], [2.781, 4.156, 5.684], [5.155, 6.065, 0.536], [3.5, 5.506, 9.05], [4.476, 9.37, 4.708], [10.818, 9.654, 7.813], [1.183, 8.621, 1.383], [3.312, 7.08, 3.101], [7.783, 9.089, 8.609], [0.414, 3.083, 2.102], [6.808, 1.9, 3.695], [1.333, 10.522, 3.798], [2.808, 2.275, 7.959], [4.79, 6.234, 5.568], [8.784, 8.374, 1.391], [6.922, 4.544, 4.084], [8.55, 10.88, 6.445], [5.586, 2.804, 9.058], [6.57, 0.818, 0.848], [5.938, 5.323, 8.537], [7.397, 8.255, 6.117], [9.053, 3.18, 3.37], [8.206, 3.379, 8.814], [0.163, 1.991, 4.931], [0.703, 0.422, 1.379], [1.259, 2.815, 10.241], [2.578, 9.871, 6.456], [5.885, 9.36, 10.696], [10.082, 1.362, 8.399], [9.877, 8.966, 5.307], [7.719, 6.707, 9.918], [5.572, 7.912, 8.379], [9.691, 10.613, 10.435], [8.172, 2.919, 5.88], [8.619, 6.713, 4.252], [3.754, 9.406, 1.271], [8.075, 5.394, 1.506], [2.242, 7.863, 9.44], [1.933, 4.952, 3.081], [10.875, 3.598, 7.473], [0.062, 5.046, 5.32], [7.325, 0.634, 8.968], [7.491, 5.58, 6.675], [0.696, 7.669, 3.979], [10.072, 4.874, 10.667], [2.018, 5.855, 0.404], [5.902, 9.932, 2.246], [7.637, 9.762, 4.127], [9.579, 6.934, 7.429], [6.289, 3.487, 0.644], [10.46, 6.025, 1.979], [4.541, 0.299, 10.076], [9.339, 0.052, 2.456], [3.62, 3.26, 0.176], [6.179, 7.208, 3.199], [5.04, 10.636, 7.087], [4.1, 0.889, 1.661], [1.005, 5.823, 8.661], [3.779, 0.995, 5.154], [4.663, 4.252, 2.86], [9.133, 2.319, 0.345], [10.41, 7.947, 10.231], [1.076, 7.526, 6.473]], "Si": [[3.988, 10.399, 5.856], [2.21, 6.234, 9.717], [5.106, 10.595, 0.79], [7.706, 3.153, 4.275], [8.344, 9.519, 5.566]], "Sn": [[7.608, 7.181, 7.981], [1.38, 6.788, 2.274], [4.659, 8.524, 2.961], [0.32, 7.817, 8.374], [3.794, 2.534, 6.344], [1.109, 9.247, 5.292], [5.018, 4.506, 10.165], [6.787, 3.789, 7.519], [7.265, 2.181, 10.271], [7.409, 0.327, 2.682], [5.899, 10.011, 8.762], [3.066, 1.71, 9.806], [10.245, 6.847, 5.386], [9.24, 6.642, 0.341], [9.125, 10.501, 8.446], [3.609, 5.266, 4.153], [9.952, 2.158, 6.543], [10.329, 9.61, 1.166], [9.546, 3.997, 1.57], [0.034, 1.318, 10.487], [6.775, 6.339, 4.983]], "Zn": [[4.574, 6.419, 7.574], [2.304, 9.332, 10.711], [1.278, 4.842, 6.859], [6.236, 5.199, 2.015], [0.489, 3.795, 3.977], [1.827, 3.92, 0.976], [10.873, 1.105, 3.191], [5.964, 7.466, 10.469], [8.015, 8.07, 3.042], [2.492, 10.857, 2.312], [4.821, 2.643, 1.835], [10.074, 4.115, 9.025]]}}, "structure_relaxed_by_dft": {"cubic_cell_side_angstrom": 10.868, "positions_angstrom": {"O": [[5.532, 3.316, 6.095], [1.772, 0.171, 9.916], [2.782, 4.145, 5.668], [5.133, 6.065, 0.539], [3.496, 5.484, 9.029], [4.46, 9.345, 4.704], [10.811, 9.641, 7.797], [1.19, 8.614, 1.381], [3.309, 7.074, 3.101], [7.774, 9.074, 8.575], [0.411, 3.069, 2.113], [6.754, 1.892, 3.7], [1.323, 10.509, 3.8], [2.815, 2.311, 7.957], [4.781, 6.233, 5.561], [8.767, 8.36, 1.385], [6.904, 4.547, 4.083], [8.544, 0.006, 6.437], [5.585, 2.801, 9.034], [6.548, 0.838, 0.85], [5.946, 5.326, 8.525], [7.379, 8.234, 6.107], [9.006, 3.137, 3.351], [8.214, 3.374, 8.799], [0.16, 1.977, 4.93], [0.692, 0.42, 1.37], [1.258, 2.819, 10.231], [2.574, 9.863, 6.456], [5.909, 9.367, 10.686], [10.084, 1.356, 8.394], [9.86, 8.955, 5.308], [7.705, 6.705, 9.921], [5.551, 7.907, 8.378], [9.673, 10.599, 10.415], [8.153, 2.911, 5.871], [8.611, 6.704, 4.246], [3.759, 9.383, 1.245], [8.063, 5.383, 1.519], [2.236, 7.844, 9.419], [1.937, 4.938, 3.073], [0.002, 3.587, 7.446], [0.063, 5.038, 5.304], [7.317, 0.635, 8.951], [7.493, 5.568, 6.663], [0.707, 7.658, 3.983], [10.059, 4.865, 10.662], [2.022, 5.847, 0.409], [5.876, 9.94, 2.248], [7.617, 9.762, 4.125], [9.561, 6.926, 7.427], [6.293, 3.496, 0.635], [10.447, 6.021, 1.989], [4.533, 0.29, 10.044], [9.314, 0.04, 2.44], [3.623, 3.261, 0.174], [6.173, 7.203, 3.192], [5.046, 10.635, 7.067], [4.062, 0.892, 1.627], [0.994, 5.801, 8.656], [3.772, 0.996, 5.133], [4.657, 4.237, 2.851], [9.123, 2.311, 0.352], [10.389, 7.94, 10.22], [1.088, 7.503, 6.476]], "Si": [[3.986, 10.387, 5.846], [2.207, 6.213, 9.704], [5.092, 10.585, 0.78], [7.665, 3.143, 4.271], [8.324, 9.508, 5.563]], "Sn": [[7.586, 7.157, 7.984], [1.384, 6.782, 2.275], [4.653, 8.516, 2.952], [0.316, 7.8, 8.366], [3.797, 2.524, 6.334], [1.106, 9.232, 5.296], [5.018, 4.504, 10.151], [6.792, 3.783, 7.506], [7.266, 2.181, 10.255], [7.389, 0.333, 2.68], [5.894, 10.0, 8.746], [3.065, 1.711, 9.797], [10.231, 6.835, 5.383], [9.224, 6.627, 0.352], [9.118, 10.484, 8.438], [3.611, 5.259, 4.141], [9.932, 2.15, 6.539], [10.315, 9.587, 1.148], [9.532, 3.987, 1.58], [0.032, 1.322, 10.47], [6.769, 6.34, 4.978]], "Zn": [[4.557, 6.41, 7.56], [2.321, 9.316, 10.677], [1.29, 4.841, 6.845], [6.225, 5.2, 2.018], [0.516, 3.774, 3.984], [1.839, 3.913, 0.995], [10.835, 1.1, 3.189], [5.948, 7.476, 10.48], [8.016, 8.072, 3.044], [2.465, 10.827, 2.286], [4.838, 2.623, 1.84], [10.106, 4.12, 9.012]]}}, "run_times": ["r²SCAN response to a field in our DFT code, 4 runs (99 to 102 atoms): 28 to 37 s each on one H100."]}